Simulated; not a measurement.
{"formula": "La2Ge3Si", "space_group": "Pmm2", "property": "electric field gradients and quadrupole couplings", "method": {"name": "r²SCAN", "program": "dft", "known_error": "In our tests on 74 crystals, 83 quadrupole couplings of various elements lay typically 10% from the measured ones, and within 25% four times in five, though small ones can be far off."}, "notes": ["The gradients are for atoms at rest. Vzz is the tensor's principal value of largest size. A coupling is the size of eQVzz/h, for the isotope's tabulated quadrupole moment Q (Stone, IAEA, INDC(NDS)-0833, 2021). A site's number counts its element's sites in the structure's order."], "caution": "Some of these results are doubtful; see the notes after them.", "structure": {"cell": {"a": 4.083, "b": 4.346, "c": 7.988}, "sites": [["La", "1a", 0, 0, 0], ["La", "1c", 0.5, 0, 0.4909], ["Ge", "1b", 0, 0.5, 0.321], ["Ge", "1b", 0, 0.5, 0.6572], ["Ge", "1d", 0.5, 0.5, 0.8432], ["Si", "1d", 0.5, 0.5, 0.1557]], "relaxed_in": "r²SCAN", "starting_structure": "a calculated one from the Alexandria database"}, "values": {"sites": {"La1": {"Vzz_1e21_V_per_m2": 5.01, "asymmetry": 0.91, "Vzz_axis": "along c", "isotope": "139La", "quadrupole_coupling_size_MHz": 25.0, "highest_NQR_line_MHz": 4.87}, "La2": {"Vzz_1e21_V_per_m2": -4.84, "asymmetry": 0.82, "Vzz_axis": "along a", "isotope": "139La", "quadrupole_coupling_size_MHz": 24.1, "highest_NQR_line_MHz": 4.79}, "Ge1": {"Vzz_1e21_V_per_m2": -8.41, "asymmetry": 0.62, "isotope": "73Ge", "quadrupole_coupling_size_MHz": 39.9, "highest_NQR_line_MHz": 6.43}, "Ge2": {"Vzz_1e21_V_per_m2": -11.4, "asymmetry": 0.69, "isotope": "73Ge", "quadrupole_coupling_size_MHz": 54.1, "highest_NQR_line_MHz": 8.66}, "Ge3": {"Vzz_1e21_V_per_m2": -8.74, "asymmetry": 0.88, "isotope": "73Ge", "quadrupole_coupling_size_MHz": 41.4, "highest_NQR_line_MHz": 6.46}, "Si": {"Vzz_1e21_V_per_m2": -3.03, "asymmetry": 0.77}}}, "ground_state": {"method": "r²SCAN", "program": "dft", "energy_above_hull_meV_per_atom": 64, "magnetic_order": "none"}, "notes_on_the_results": {"notes": ["At Ge1, Ge2, Ge3 and Si, a coarser mesh of k-points may change the gradient by up to a quarter, or by 0.04 × 10²¹ V/m² where it is small.", "Where the asymmetry is near 1, Vzz's sign and axis say little.", "The remaining notes are on the crystal's structure and ground state.", "Another structure of this formula, one from OQMD in space group Imm2, lies 34 meV per atom below the crystal."]}, "run_times": {"this_property": ["r²SCAN single point with electric field gradients (6 atoms, 2,880 k-points): 20 s on 16 vCPUs (AMD EPYC).", "r²SCAN single point with electric field gradients (6 atoms, 1,320 k-points): 84 s on 4 vCPUs (Intel Xeon).", "Together these used 11 vCPU-minutes."]}}